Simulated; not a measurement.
{"formula": "LiGe2VO6", "space_group": "P2_1/c", "property": "Bader charges", "method": {"name": "r²SCAN+U (U = 1 eV on V), with Bader's analysis of the density", "program": "our DFT code", "known_error": "In our tests on over 100 crystals, our DFT code's and VASP's mean charges of an element differed by 0.01 e in the median, and by about 0.3 e at most, in perchlorates, where our DFT code's match a calculation with all the electrons."}, "notes": ["A Bader charge is not an oxidation state: in a salt it's usually smaller, and in an alloy it also counts how the atoms share the space.", "Our own script averages the atoms' charges, and gives any maximum of the density on a bond between two like atoms of a non-metal or metalloid to those atoms.", "The remaining notes are on the crystal's structure and ground state.", "In our tests on oxides, the gap in r²SCAN with a U missed measured ones by 0.5 eV on average, and was about as often too wide as too narrow.", "r²SCAN+U can choose the wrong magnetic order, or give one to a crystal that really has none."], "structure": {"cell": {"a": 9.865, "b": 8.745, "c": 5.391, "beta": 108.09}, "sites": [["Li", "4e", 0.2446, 0.0103, 0.2857], ["Ge", "4e", 0.0534, 0.1594, 0.7339], ["Ge", "4e", 0.4537, 0.1569, 0.7129], ["V", "4e", 0.2482, 0.6572, 0.2899], ["O", "4e", 0.1114, 0.1873, 0.4575], ["O", "4e", 0.1348, 0.503, 0.3938], ["O", "4e", 0.1343, 0.6671, 0.8867], ["O", "4e", 0.3596, 0.6651, 0.6847], ["O", "4e", 0.3799, 0.5212, 0.2061], ["O", "4e", 0.3831, 0.2083, 0.3808]], "relaxed_in": "r²SCAN+U (U = 1 eV on V)", "starting_structure": "a measured one from the Crystallography Open Database"}, "values": {"mean_charges_e": {"Li": 0.91, "Ge": 2.49, "V": 2.0, "O": -1.32}, "mean_basin_volumes_Å3": {"Li": 3.2, "Ge": 7.6, "V": 8.0, "O": 14.0}}, "ground_state": {"method": "r²SCAN+U", "program": "our DFT code", "energy_above_hull_meV_per_atom": 0, "magnetic_order": "antiferromagnetic"}, "run_times": {"this_property": ["Our DFT code, r²SCAN+U single point with Bader charges (40 atoms, 90 k-points, spin-polarised): 2.5 min on 16 vCPUs (AMD EPYC)."]}}